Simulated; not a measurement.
{"formula": "Sc12Co6Si", "space_group": "Im-3", "property": "Bader charges", "method": {"name": "r²SCAN, with Bader's analysis of the density", "program": "our DFT code", "known_error": "In our tests on over 100 crystals, our DFT code's and VASP's mean charges of an element differed by 0.01 e in the median, and by about 0.3 e at most, in perchlorates, where our DFT code's match a calculation with all the electrons."}, "notes": ["A Bader charge is not an oxidation state: in a salt it's usually smaller, and in an alloy it also counts how the atoms share the space.", "Our own script averages the atoms' charges, and gives any maximum of the density on a bond between two like atoms of a non-metal or metalloid to those atoms.", "Electrons between the atoms, as in an electride, count as an atom's unless the density has a maximum there.", "The remaining notes are on the crystal's structure and ground state.", "r²SCAN puts the magnetic metals Cr, Fe and Co too low in energy beside many of their compounds, so one that has been made can seem unstable, most of all where that element is among its competing phases.", "r²SCAN can give a metal moments that are too large, or that the real one lacks, and can choose the wrong order."], "caution": "Some of these results are doubtful; see the notes after them.", "structure": {"cell": {"a": 8.899}, "sites": [["Sc", "24g", 0, 0.1965, 0.2933], ["Co", "12e", 0.1198, 0, 0.5], ["Si", "2a", 0, 0, 0]], "relaxed_in": "r²SCAN", "starting_structure": "a calculated one from the Alexandria database"}, "values": {"mean_charges_e": {"Sc": null, "Co": -1.89, "Si": -2.49}, "mean_basin_volumes_Å3": {"Sc": 13.6, "Co": 23.4, "Si": 37.3}, "electrons_outside_the_atoms_per_formula_unit": null}, "ground_state": {"method": "r²SCAN", "program": "our DFT code", "energy_above_hull_meV_per_atom": 68, "magnetic_order": "ferrimagnetic"}, "notes_on_the_results": {"notes": ["The density has maxima away from the nuclei, whose 1.32 electrons per formula unit belong to no atom.", "Some are so faint that a small change of the density could remove them. Sc has +1.26 e with them and about +1.15 without, so its charge is not settled.", "The basins leave out 3% of the cell, where the density is under 0.001 electrons per bohr³ or belongs to no atom."]}, "run_times": {"this_property": ["Our DFT code, r²SCAN single point with Bader charges (19 atoms, 256 k-points, spin-polarised): 32 s on 16 vCPUs (AMD EPYC)."]}}